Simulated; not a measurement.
{"material": "Pm-3m ScPt(110) on P6₃/mmc Ti₃Al(10-10)", "family": "joints between two conductors", "design": {"substrate": "Ti3Al", "film": "ScPt", "fit": 1}, "method": "One abrupt interface between two stoichiometric slabs in vacuum, at 0 K, with the film strained to the substrate. Indices are on the axes of each space group's standard setting. Each crystal was relaxed beforehand in r²SCAN+rVV10 in VASP. The learned potential PET-MAD ranked its faces and endings, and with D3 chose the arrangement, and but for magnetic metals and some other magnets set the film's thinning and inner displacements and each slab's far face, which DFT holds as they are. r²SCAN+rVV10 in our DFT code (PAW, 480 eV, dipole correction) relaxed up to 6 Å on each side of the interface, and the same atoms of each slab alone, for up to three pairs of endings. The values are those of the pair with the highest work of separation less the cost of its two cuts, which is the potential's less what the bare slabs gain in DFT.", "check_against_measurements": {"summary": "The works were compared with published values for 30 pairs. The 6 pairs of solid elements, whose values rest on estimated surface energies, were 0.27 J/m² off (root mean square), but the 24 of a metal on a carbide, nitride or boride, mostly measured as liquid drops and then raised by 28% (the median by which the solid metals' calculated surface energies exceed their liquids' measured surface tensions), were 1.3 J/m² too high on average, and their differences hardly beat predicting none (1.15 against 1.26 J/m²). The work functions of 41 faces, nearly all of elements, were 0.31 eV off, and 0.11 eV too low on average. Works between other compounds, and the distance, are unchecked. About a fifth of the library was added after this comparison: most of its magnets, ordered alloys and semimetals, every crystal of over 24 atoms, and those with Pr, Nd or a noble gas.", "properties": {"work of separation": {"bar": "missed, with an error in a change of 1.18 J/m², against a bar of 0.45 and 1.44 for predicting no change", "least_change_taken_as_resolved": "1.45 J/m²"}, "contact potential": {"bar": "missed, with an error in a change of 0.41 eV, against a bar of 0.30 and 0.82 for predicting no change", "least_change_taken_as_resolved": "0.45 eV"}}}, "warnings": ["Nothing tests how far the two crystals would react in time, or whether this interface could be grown. Other faces, endings or oxygen contents can give very different values."], "substrate": {"formula": "Ti3Al", "space_group": "P6_3/mmc", "lattice_lengths_A": [5.74, 5.74, 4.624], "face": "(10-10)", "cells_in_the_ending": 1, "outer_planes_before_relaxing": "Ti₂, TiAl at 0.8 Å, TiAl at 2.5 Å", "on_the_relaxed_bare_face": "each element's outermost atom lies at a depth of 0.0 Å for Ti and 0.6 Å for Al", "bare_work_function_eV": 3.54}, "film": {"formula": "ScPt", "space_group": "Pm-3m", "lattice_lengths_A": [3.282, 3.282, 3.282], "face": "(110)", "cells_in_the_ending": 1, "outer_planes_before_relaxing": "ScPt, ScPt at 2.3 Å", "on_the_relaxed_bare_face": "each element's outermost atom lies at a depth of 0.0 Å for Sc and 0.3 Å for Pt", "note": "The lattice lengths are the unstrained crystal's, and the bare levels the strained film's.", "bare_work_function_eV": 3.66}, "fit": "7 cells of ScPt(110) on 4 of Ti₃Al(10-10), with [1-10] along [0001], in 106.2 Å² and 166 atoms; the film is strained by −0.1% and −0.4% in the plane and +0.3% along its normal", "values": {"work_of_separation_J_per_m2": 3.52, "shortest_distance_across_A": 2.47, "contact_potential_eV": 0.13}, "standard_errors": {}, "definitions": {"work_of_separation_J_per_m2": "The energy to part the interface into two relaxed slabs, with the film still strained.", "shortest_distance_across_A": "The shortest distance between an atom of the substrate and one of the film.", "contact_potential_eV": "The film's work function less the substrate's, on the bare faces that join."}, "search": ["the learned potential PET-MAD, with D3's dispersion, relaxed 32 placings of 2 pairs of endings, and has a work of separation of 3.76 J/m² for this one", "Ti₃Al ends, before relaxing and in one cell of its face, in Ti₂, TiAl at 0.8 Å, TiAl at 2.5 Å", "ScPt ends, before relaxing and in one cell of its face, in ScPt, ScPt at 2.3 Å"], "other_endings": ["in the same DFT with Ti₃Al ending in TiAl, Ti₂ at 0.8 Å, Ti₂ at 2.5 Å, which ranks 0.23 J/m² behind: contact potential −0.54 eV and work of separation 3.21 J/m², with a bare work function of 4.20 eV for Ti₃Al and Pt–Al nearest across (its joined cell's furthest atom, of Pt, moved 0.35 Å)"], "bonding": "shortest distance across 2.47 Å (Pt–Ti, the film's atom first); contacts within 1.17 times their covalent radii and 0.7 Å of both atoms' shortest: Pt–Ti 10.4 per nm² at 2.47–3.23 Å, Sc–Al 4.7 per nm² at 2.94–3.23 Å, Sc–Ti 17.0 per nm² at 3.00–3.49 Å", "structure": {"cell_A": [[4.624, 0.0, 0.0], [0.0, 22.962, 0.0], [0.0, 0.0, 38.4]], "symbols": "Ti Ti Al Ti Ti Al Ti Ti Ti Ti Al Ti Ti Al Ti Ti Ti Ti Al Ti Ti Al Ti Ti Ti Ti Al Ti Ti Al Ti Ti Ti Ti Al Ti Ti Al Ti Ti Ti Ti Al Ti Ti Al Ti Ti Ti Ti Al Ti Ti Al Ti Ti Ti Ti Al Ti Ti Al Ti Ti Ti Ti Al Ti Ti Al Ti Ti Ti Ti Al Ti Ti Al Ti Ti Ti Ti Al Ti Ti Al Ti Ti Ti Ti Al Ti Ti Al Ti Ti Sc Pt Sc Pt Sc Pt Sc Pt Sc Pt Sc Pt Sc Pt Sc Pt Sc Pt Sc Pt Sc Pt Sc Pt Sc Pt Sc Pt Sc Pt Sc Pt Sc Pt Sc Pt Sc Pt Sc Pt Sc Pt Sc Pt Sc Pt Sc Pt Sc Pt Sc Pt Sc Pt Sc Pt Sc Pt Sc Pt Sc Pt Sc Pt Sc Pt Sc Pt Sc Pt", "substrate_atoms": 96, "positions_from_the_learned_potential_A": [[3.46, 1.37, 6.96], [3.46, 4.38, 6.96], [1.15, 2.87, 7.62], [1.15, 0.0, 7.75], [3.47, 2.87, 9.26], [3.46, 5.74, 9.35], [1.15, 1.41, 10.12], [1.15, 4.33, 10.12], [3.47, 4.34, 11.82], [3.47, 1.41, 11.82], [1.16, 0.0, 12.63], [1.16, 2.87, 12.66], [3.47, 5.74, 14.25], [3.47, 2.87, 14.29], [1.16, 4.28, 15.1], [1.16, 1.46, 15.1], [3.47, 1.48, 16.76], [3.47, 4.29, 16.74], [1.16, 2.9, 17.56], [1.16, 0.05, 17.63], [3.47, 2.92, 19.08], [3.47, 5.74, 19.18], [1.16, 1.52, 20.02], [1.16, 4.29, 20.05], [3.46, 7.11, 6.96], [3.46, 10.12, 6.96], [1.15, 8.61, 7.62], [1.15, 5.74, 7.75], [3.47, 8.61, 9.26], [3.46, 11.48, 9.35], [1.15, 7.15, 10.12], [1.15, 10.07, 10.12], [3.47, 10.08, 11.82], [3.47, 7.15, 11.82], [1.16, 5.74, 12.63], [1.16, 8.61, 12.66], [3.47, 11.48, 14.25], [3.47, 8.61, 14.29], [1.16, 10.02, 15.1], [1.16, 7.21, 15.1], [3.47, 7.19, 16.74], [3.47, 10.0, 16.76], [1.16, 8.58, 17.56], [1.16, 5.74, 17.64], [3.47, 8.55, 19.08], [3.47, 11.4, 19.23], [1.16, 7.18, 20.05], [1.16, 9.96, 20.02], [3.46, 12.85, 6.96], [3.46, 15.86, 6.96], [1.15, 14.35, 7.62], [1.15, 11.48, 7.75], [3.47, 14.35, 9.26], [3.46, 17.22, 9.35], [1.15, 12.89, 10.12], [1.15, 15.81, 10.12], [3.47, 15.82, 11.82], [3.47, 12.89, 11.82], [1.16, 11.48, 12.63], [1.16, 14.35, 12.66], [3.47, 17.22, 14.25], [3.47, 14.35, 14.29], [1.16, 15.76, 15.1], [1.16, 12.95, 15.1], [3.47, 12.93, 16.8], [3.47, 15.75, 16.83], [1.16, 14.33, 17.62], [1.16, 11.43, 17.63], [3.47, 14.27, 19.29], [3.47, 17.22, 19.3], [1.16, 12.82, 19.99], [1.16, 15.76, 20.02], [3.46, 18.59, 6.96], [3.46, 21.6, 6.96], [1.15, 20.09, 7.62], [1.15, 17.22, 7.75], [3.47, 20.09, 9.26], [3.46, 0.0, 9.35], [1.15, 18.64, 10.12], [1.15, 21.55, 10.12], [3.47, 21.56, 11.82], [3.47, 18.63, 11.82], [1.16, 17.22, 12.63], [1.16, 20.09, 12.66], [3.47, 22.96, 14.25], [3.47, 20.09, 14.29], [1.16, 21.5, 15.1], [1.16, 18.69, 15.1], [3.47, 18.69, 16.83], [3.47, 21.51, 16.79], [1.16, 20.11, 17.62], [1.16, 17.22, 17.66], [3.47, 20.17, 19.28], [3.47, 0.08, 19.23], [1.16, 18.68, 20.03], [1.16, 21.63, 19.99], [3.45, 12.32, 31.44], [1.13, 13.95, 31.18], [1.14, 12.31, 29.08], [3.45, 13.95, 29.13], [3.46, 12.31, 26.79], [1.14, 13.95, 26.79], [1.15, 12.39, 24.51], [3.47, 13.98, 24.38], [3.47, 12.34, 22.08], [1.18, 14.12, 22.2], [3.45, 15.6, 31.44], [1.13, 17.23, 31.18], [1.14, 15.59, 29.08], [3.45, 17.23, 29.13], [3.46, 15.59, 26.79], [1.14, 17.23, 26.79], [1.16, 15.59, 24.55], [3.47, 17.23, 24.48], [3.48, 15.65, 22.12], [1.17, 17.23, 22.37], [3.45, 18.88, 31.44], [1.13, 20.51, 31.18], [1.14, 18.87, 29.08], [3.45, 20.51, 29.13], [3.46, 18.87, 26.79], [1.14, 20.51, 26.79], [1.16, 18.87, 24.55], [3.47, 20.48, 24.38], [3.47, 18.81, 22.11], [1.16, 20.34, 22.21], [3.45, 22.16, 31.44], [1.13, 0.83, 31.18], [1.14, 22.15, 29.08], [3.45, 0.83, 29.13], [3.46, 22.15, 26.79], [1.14, 0.83, 26.79], [1.16, 22.07, 24.52], [3.47, 0.76, 24.45], [3.47, 22.12, 22.08], [1.16, 0.69, 22.4], [3.45, 2.47, 31.44], [1.13, 4.11, 31.18], [1.14, 2.47, 29.08], [3.45, 4.11, 29.13], [3.46, 2.47, 26.79], [1.14, 4.11, 26.79], [1.16, 2.4, 24.53], [3.47, 4.06, 24.49], [3.47, 2.47, 22.03], [1.16, 4.12, 22.52], [3.45, 5.75, 31.44], [1.13, 7.39, 31.18], [1.14, 5.75, 29.08], [3.45, 7.39, 29.13], [3.46, 5.75, 26.79], [1.14, 7.39, 26.79], [1.15, 5.75, 24.59], [3.47, 7.44, 24.49], [3.47, 5.75, 22.11], [1.16, 7.39, 22.52], [3.45, 9.03, 31.44], [1.13, 10.67, 31.18], [1.14, 9.03, 29.08], [3.45, 10.67, 29.13], [3.46, 9.03, 26.79], [1.14, 10.67, 26.79], [1.15, 9.1, 24.54], [3.47, 10.74, 24.45], [3.47, 9.03, 22.04], [1.16, 10.8, 22.4]], "relaxed_positions_A": [[3.46, 1.37, 6.96], [3.46, 4.38, 6.96], [1.15, 2.87, 7.62], [1.15, 0.0, 7.75], [3.47, 2.87, 9.26], [3.46, 5.74, 9.35], [1.15, 1.41, 10.12], [1.15, 4.33, 10.12], [3.47, 4.34, 11.82], [3.47, 1.41, 11.82], [1.16, 0.0, 12.63], [1.16, 2.87, 12.66], [3.47, 5.74, 14.25], [3.47, 2.87, 14.29], [1.16, 4.28, 15.1], [1.16, 1.46, 15.1], [3.47, 1.49, 16.76], [3.47, 4.28, 16.76], [1.16, 2.89, 17.58], [1.16, 0.05, 17.65], [3.47, 2.91, 19.1], [3.47, 5.74, 19.2], [1.16, 1.5, 20.05], [1.16, 4.28, 20.08], [3.46, 7.11, 6.96], [3.46, 10.12, 6.96], [1.15, 8.61, 7.62], [1.15, 5.74, 7.75], [3.47, 8.61, 9.26], [3.46, 11.48, 9.35], [1.15, 7.15, 10.12], [1.15, 10.07, 10.12], [3.47, 10.08, 11.82], [3.47, 7.15, 11.82], [1.16, 5.74, 12.63], [1.16, 8.61, 12.66], [3.47, 11.48, 14.25], [3.47, 8.61, 14.29], [1.16, 10.02, 15.1], [1.16, 7.21, 15.1], [3.47, 7.2, 16.76], [3.47, 10.0, 16.76], [1.16, 8.59, 17.58], [1.16, 5.74, 17.65], [3.47, 8.57, 19.11], [3.47, 11.41, 19.26], [1.16, 7.2, 20.08], [1.16, 9.98, 20.05], [3.46, 12.85, 6.96], [3.46, 15.86, 6.96], [1.15, 14.35, 7.62], [1.15, 11.48, 7.75], [3.47, 14.35, 9.26], [3.46, 17.22, 9.35], [1.15, 12.89, 10.12], [1.15, 15.81, 10.12], [3.47, 15.82, 11.82], [3.47, 12.89, 11.82], [1.16, 11.48, 12.63], [1.16, 14.35, 12.66], [3.47, 17.22, 14.25], [3.47, 14.35, 14.29], [1.16, 15.76, 15.1], [1.16, 12.95, 15.1], [3.47, 12.94, 16.81], [3.47, 15.75, 16.82], [1.16, 14.34, 17.62], [1.16, 11.43, 17.65], [3.47, 14.31, 19.25], [3.47, 17.22, 19.35], [1.16, 12.85, 20.0], [1.16, 15.74, 20.07], [3.46, 18.59, 6.96], [3.46, 21.6, 6.96], [1.15, 20.09, 7.62], [1.15, 17.22, 7.75], [3.47, 20.09, 9.26], [3.46, 0.0, 9.35], [1.15, 18.64, 10.12], [1.15, 21.55, 10.12], [3.47, 21.56, 11.82], [3.47, 18.63, 11.82], [1.16, 17.22, 12.63], [1.16, 20.09, 12.66], [3.47, 22.96, 14.25], [3.47, 20.09, 14.29], [1.16, 21.5, 15.1], [1.16, 18.69, 15.1], [3.47, 18.69, 16.82], [3.47, 21.5, 16.81], [1.16, 20.11, 17.62], [1.16, 17.22, 17.69], [3.47, 20.14, 19.25], [3.47, 0.07, 19.26], [1.16, 18.71, 20.07], [1.16, 21.59, 20.0], [3.45, 12.31, 31.52], [1.14, 13.95, 31.25], [1.14, 12.31, 29.16], [3.45, 13.95, 29.2], [3.46, 12.31, 26.87], [1.15, 13.95, 26.87], [1.16, 12.39, 24.59], [3.47, 14.0, 24.46], [3.47, 12.34, 22.12], [1.17, 14.07, 22.27], [3.45, 15.59, 31.52], [1.14, 17.23, 31.25], [1.14, 15.59, 29.16], [3.45, 17.23, 29.2], [3.46, 15.59, 26.87], [1.15, 17.23, 26.87], [1.16, 15.6, 24.6], [3.47, 17.23, 24.55], [3.48, 15.63, 22.15], [1.17, 17.23, 22.39], [3.45, 18.87, 31.52], [1.14, 20.51, 31.25], [1.14, 18.87, 29.16], [3.45, 20.51, 29.2], [3.46, 18.87, 26.87], [1.15, 20.51, 26.87], [1.16, 18.86, 24.6], [3.47, 20.46, 24.46], [3.48, 18.83, 22.15], [1.17, 20.38, 22.27], [3.45, 22.15, 31.52], [1.14, 0.83, 31.25], [1.14, 22.15, 29.16], [3.45, 0.83, 29.2], [3.46, 22.15, 26.87], [1.15, 0.83, 26.87], [1.16, 22.07, 24.59], [3.47, 0.75, 24.56], [3.47, 22.12, 22.12], [1.16, 0.73, 22.46], [3.45, 2.47, 31.52], [1.14, 4.11, 31.25], [1.14, 2.47, 29.16], [3.45, 4.11, 29.2], [3.46, 2.47, 26.87], [1.15, 4.11, 26.87], [1.15, 2.41, 24.59], [3.47, 4.07, 24.59], [3.47, 2.47, 22.07], [1.16, 4.12, 22.55], [3.45, 5.75, 31.52], [1.14, 7.39, 31.25], [1.14, 5.75, 29.16], [3.45, 7.39, 29.2], [3.46, 5.75, 26.87], [1.15, 7.39, 26.87], [1.15, 5.75, 24.64], [3.47, 7.43, 24.58], [3.47, 5.75, 22.14], [1.16, 7.38, 22.54], [3.45, 9.03, 31.52], [1.14, 10.67, 31.25], [1.14, 9.03, 29.16], [3.45, 10.67, 29.2], [3.46, 9.03, 26.87], [1.15, 10.67, 26.87], [1.15, 9.09, 24.59], [3.47, 10.75, 24.56], [3.47, 9.03, 22.07], [1.16, 10.77, 22.46]], "largest_force_eV_per_A": 0.032}, "run_times": ["structure search with the learned potential PET-MAD and D3 (166 atoms): 216 s on 16 vCPUs (Intel Xeon).", "r²SCAN+rVV10 relaxation of a slab in our DFT code, 5 runs (70 to 166 atoms): 56 to 728 s each on 16 vCPUs (AMD EPYC).", "r²SCAN+rVV10 single point of a slab in our DFT code, 2 runs (166 atoms): 280 to 679 s each on 60 vCPUs (AMD EPYC, Intel Xeon).", "r²SCAN+rVV10 single point of a slab in our DFT code, 3 runs (70 to 96 atoms): 80 to 131 s each on 16 vCPUs (AMD EPYC)."]}